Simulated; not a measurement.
{"formula": "InRhF6", "space_group": "R-3", "property": "band gap under pressure", "method": {"name": "r²SCAN, from cells of slightly less and more volume with the shape and atoms relaxed, at 0 K", "program": "dft", "known_error": "In our tests of r²SCAN on nine mostly stiff crystals without moments, the gap's dE/d ln V was on average 1.0 eV from the measured one and its dE/dP 7 meV per GPa, though a soft crystal's error per GPa can be many times that."}, "notes": ["The remaining notes are on the crystal's structure and ground state.", "In our tests on compounds of Rh, Ir, Pd, Pt or Au with oxygen or a halogen, the gap in r²SCAN was typically 30 to 50% narrower than HSE06's, which may itself be too wide."], "structure": {"cell": {"a": 5.056, "c": 14.168}, "sites": [["In", "3a", 0, 0, 0], ["Rh", "3b", 0, 0, 0.5], ["F", "18f", 0.0122, 0.3526, 0.2483]], "relaxed_in": "r²SCAN", "starting_structure": "a calculated one, made by putting other elements into a structure from the Materials Project or the Crystallography Open Database and relaxing it with the learned potential PET-OMat"}, "values": {"gap_slope_with_pressure_meV_per_GPa": 72.2, "gap_slope_with_log_volume_eV": -2.69, "least_direct_gap_slope_with_log_volume_eV": -2.69, "hydrostatic_bulk_modulus_GPa": 37.3}, "ground_state": {"method": "r²SCAN", "program": "dft", "energy_above_hull_meV_per_atom": 19, "band_gap_eV": 2.2, "magnetic_order": "none"}, "notes_on_the_results": {"notes": ["With 2% less and more volume (steps of 0.02 in ln V), and the shape and atoms relaxed, the pressure changes by +0.82 and −0.67 GPa, which is a bulk modulus of 37.3 GPa. Each 1% of volume changes a by 0.51% and c by −0.02%.", "The r²SCAN gap changes by +54 meV when squeezed and by −54 meV when stretched, so dE/d ln V is −2.69 eV and dE/dP is 72.2 meV per GPa.", "The gap stays direct, so the least direct gap has nearly the same slope."]}, "run_times": {"this_property": ["r²SCAN relaxation in a fixed cell, 7 runs (8 atoms, 432 k-points): from 6 s (1 step) to 18 s (4 steps) on 16 vCPUs (AMD EPYC), summing to 69 s.", "r²SCAN single point with band energies, 3 runs (8 atoms, 98 k-points, bands at 36 k-points): 10 s each on 4 vCPUs (Intel Xeon), summing to 30 s.", "Together these used 20 vCPU-minutes."]}}